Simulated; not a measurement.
{"formula": "Na3CuH4", "space_group": "Pmn2_1", "property": "Bader charges", "method": {"name": "r²SCAN, with Bader's analysis of the density", "program": "our DFT code", "known_error": "In our tests on over 100 crystals, our DFT code's and VASP's mean charges of an element differed by 0.01 e in the median, and by about 0.3 e at most, in perchlorates, where our DFT code's match a calculation with all the electrons."}, "notes": ["A Bader charge is not an oxidation state: in a salt it's usually smaller, and in an alloy it also counts how the atoms share the space.", "Our own script averages the atoms' charges, and gives any maximum of the density on a bond between two like atoms of a non-metal or metalloid to those atoms.", "The remaining notes are on the crystal's structure and ground state.", "The gap in r²SCAN is typically 20 to 30% too narrow, by our tests."], "structure": {"cell": {"a": 6.771, "b": 5.904, "c": 5.4}, "sites": [["Na", "2a", 0, 0.1153, 0], ["Na", "4b", 0.2431, 0.3259, 0.498], ["Cu", "2a", 0, 0.8092, 0.4933], ["H", "2a", 0, 0.078, 0.5726], ["H", "2a", 0, 0.7895, 0.1943], ["H", "4b", 0.2057, 0.6933, 0.5875]], "relaxed_in": "r²SCAN", "starting_structure": "a calculated one from the Alexandria database"}, "values": {"mean_charges_e": {"Na": 0.82, "Cu": 0.12, "H": -0.65}, "mean_basin_volumes_Å3": {"Na": 10.5, "Cu": 21.1, "H": 13.8}}, "ground_state": {"method": "r²SCAN", "program": "our DFT code", "energy_above_hull_meV_per_atom": 40, "magnetic_order": "none"}, "run_times": {"this_property": ["Our DFT code, r²SCAN single point with Bader charges (16 atoms, 200 k-points): 44 s on 4 vCPUs (Intel Xeon)."]}}